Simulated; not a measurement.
{"formula": "MgZr2Al", "space_group": "P4/mmm", "property": "relaxed structure and formation energy", "method": {"name": "r²SCAN", "program": "dft", "known_error": "On alloys and other crystals with few anions or none in our tests, it missed measured formation enthalpies by 0.05 eV per atom and volumes by 1.5% on average. Its competing phases and elements may have used any of our builds. Put on one zero, their energies agreed within 0.13 meV per atom in nine of ten, but about one magnetic run in fifty ended in another state."}, "notes": ["A learned potential took the relaxation's first steps, and DFT finished it. No distortion of lower symmetry was looked for, except any that an order of spins or orbitals brings, so the crystal may be unstable against one.", "The hull is built from a list of measured and predicted phases of these elements, in the same method. Most of those were relaxed by a learned potential and then loosely by DFT, which in a few left the potential's cell as it was.", "In our tests the cohesive energies of 22 transition metals missed by 0.4 eV per atom on average, and a compound carries its elements' errors in proportion.", "The states at the Fermi level are averaged over about 0.1 eV.", "The formation energy is relative to hcp Mg, ω-Zr (lower in r²SCAN than its usual form) and fcc Al.", "Our list of phases has no other structure of this formula, so none was compared."], "structure": {"cell": {"a": 3.02, "c": 9.157}, "sites": [["Mg", "1a", 0, 0, 0], ["Zr", "2h", 0.5, 0.5, 0.2798], ["Al", "1b", 0, 0, 0.5]], "relaxed_in": "r²SCAN", "before_relaxation": {"source": "a calculated one from the Alexandria database", "space_group": "P4/mmm", "cell": {"a": 3.027, "c": 9.177}, "sites": [["Mg", "1a", 0, 0, 0], ["Zr", "2h", 0.5, 0.5, 0.2802], ["Al", "1b", 0, 0, 0.5]]}}, "values": {"formation_energy_eV_per_atom": -0.241, "energy_above_hull_meV_per_atom": 66, "cohesive_energy_eV_per_atom": 4.41, "band_gap_eV": 0.0, "states_at_fermi_level_per_eV_per_atom": 0.62, "unenhanced_sommerfeld_coefficient_mJ_per_K2_per_mol_of_atoms": 1.47, "density_g_per_cm3": 4.65, "volume_Å3_per_atom": 20.87, "magnetic_order": "none", "dimensions_of_bonding": 3, "is_polar": false, "nearest_neighbours_Å": {"Zr–Al": 2.94, "Mg–Mg": 3.02}, "neighbours": {"Mg": "4 Mg at 3.02 Å and 8 Zr at 3.34 Å [cuboctahedron]", "Zr": "4 Al at 2.94 Å, 4 Zr at 3.02 Å and 4 Mg at 3.34 Å [cuboctahedron]", "Al": "8 Zr at 2.94 Å and 4 Al at 3.02 Å [cuboctahedron]"}, "lowest_mixture_of_other_formulas": [{"formula": "Zr4Al3", "space_group": "P6/mmm", "share_of_atoms": 0.583, "formation_energy_eV_per_atom": -0.512, "structure_is_from": "the Materials Project"}, {"formula": "MgZr", "space_group": "P4/nmm", "share_of_atoms": 0.333, "formation_energy_eV_per_atom": -0.023, "structure_is_from": "OQMD"}, {"formula": "Mg", "share_of_atoms": 0.083}], "energy_above_that_mixture_meV_per_atom": 66}, "notes_on_the_results": {"notes": ["No lower state came from starting with parallel or opposed spins. The first, coarse run had moments, which died in the relaxation."]}, "run_times": {"relaxation_and_ground_state": ["The learned potential PET-MAD, first guess at the structure, which DFT may not use (4 atoms): 10 s on 4 vCPUs (AMD EPYC).", "r²SCAN single point, 12 runs: from 5 s (4 atoms, 384 k-points, light settings) to 13 s (8 atoms, 192 k-points, spin-polarised, light settings) on 4 vCPUs (AMD EPYC), summing to 93 s.", "r²SCAN relaxation, 2 runs (4 atoms, 432 k-points, spin-polarised): 19 s (9 steps) and 20 s (11 steps) on 4 vCPUs (AMD EPYC).", "r²SCAN relaxation (4 atoms, 2,420 k-points, 6 steps): 12 s on 16 vCPUs (AMD EPYC).", "r²SCAN single point with band energies (4 atoms, 486 k-points, bands at 234 k-points): 9 s on 4 vCPUs (AMD EPYC).", "Together these used 13 vCPU-minutes."]}}